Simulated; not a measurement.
{"formula": "SrAgSi", "space_group": "I-4m2", "property": "electric field gradients and quadrupole couplings", "method": {"name": "r²SCAN", "program": "dft", "known_error": "In our tests on 74 crystals, 83 quadrupole couplings of various elements lay typically 10% from the measured ones, and within 25% four times in five, though small ones can be far off."}, "notes": ["The gradients are for atoms at rest. Vzz is the tensor's principal value of largest size. A coupling is the size of eQVzz/h, for the isotope's tabulated quadrupole moment Q (Stone, IAEA, INDC(NDS)-0833, 2021). A site's number counts its element's sites in the structure's order."], "caution": "Some of these results are doubtful; see the notes after them.", "values": {"sites": {"Sr1": {"Vzz_1e21_V_per_m2": -1.52, "asymmetry": 0.0, "Vzz_axis": "along c", "isotope": "87Sr", "quadrupole_coupling_size_MHz": 11.2, "highest_NQR_line_MHz": 1.87}, "Sr2": {"Vzz_1e21_V_per_m2": 2.3, "asymmetry": 0.0, "Vzz_axis": "along c", "isotope": "87Sr", "quadrupole_coupling_size_MHz": 17.0, "highest_NQR_line_MHz": 2.83}, "Ag": {"Vzz_1e21_V_per_m2": 14.1, "asymmetry": 0.21}, "Si": {"Vzz_1e21_V_per_m2": 0.22, "asymmetry": 0.21}}}, "structure": {"cell": {"a": 4.459, "c": 15.17}, "sites": [["Sr", "2a", 0, 0, 0], ["Sr", "2c", 0, 0.5, 0.25], ["Ag", "4e", 0, 0, 0.4088], ["Si", "4f", 0, 0.5, 0.6731]], "relaxed_in": "r²SCAN", "starting_structure": "a calculated one from the Alexandria database"}, "ground_state": {"method": "r²SCAN", "program": "dft", "energy_above_hull_meV_per_atom": 88, "magnetic_order": "none"}, "notes_on_the_results": {"notes": ["At Ag and Si, a coarser mesh of k-points may change the gradient by up to a quarter, or by 0.04 × 10²¹ V/m² where it is small."]}, "run_times": {"this_property": ["r²SCAN single point with electric field gradients (6 atoms, 2,700 k-points): 10 s on 16 vCPUs (AMD EPYC).", "r²SCAN single point with electric field gradients (6 atoms, 1,200 k-points): 19 s on 4 vCPUs (AMD EPYC).", "Together these used 3.9 vCPU-minutes."]}}